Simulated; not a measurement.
{"formula": "GaAl3N4", "space_group": "Cm", "property": "point defect", "of": {"defect": "N on Ga's site"}, "method": {"name": "r²SCAN supercell at one k-point, searched from several starting structures in PBEsol, corrected for its size, and set against HSE06's band edges", "program": "VASP 6.6.1, with our DFT code for the band edges and the permittivity, and pydefect 0.10.1 for the correction", "known_error": "This sort of defect wasn't checked systematically, but donors' levels deeper than 0.1 eV were 0.4 eV from measured ones on average, and anion vacancies' 0.6 eV; formation energies were 0.5 eV off for Schottky and Frenkel pairs, nearly all in halides, and a like calculation of neutral oxygen vacancies was 0.8 eV off."}, "notes": ["Charges from +2 to −4 were calculated, in a supercell of 64 atoms whose images lie 9.7 Å apart. There, at one mean-value k-point, away from Γ, VASP relaxed 24 defect structures with PBEsol, and then, with r²SCAN, the best at each charge that the defect held. A relaxation stops, often at its first step in the second functional, once it is predicted to gain under 4 meV more in the first or 8 meV in the second, and that gain is counted. One that runs out of steps may have up to 50 meV left. The size correction (after Kumagai and Oba) uses a static permittivity of 8.1 to 9.4 by axis.", "N₂ is taken as no richer than at 1000 K and 1 bar, and all else is at 0 K.", "The remaining notes are on the crystal's structure and ground state.", "The gap in r²SCAN is typically 20 to 30% too narrow, by our tests."], "caution": "Some of these results are doubtful; see the notes after them.", "values": {"host_band_gap_eV": 4.89, "stable_charges": [2, 1, 0, -1, -2, -3], "transition_levels": [{"charges": "+2/+1", "above_valence_band_eV": 1.05, "below_conduction_band_eV": 3.84}, {"charges": "+1/0", "above_valence_band_eV": 2.29, "below_conduction_band_eV": 2.6}, {"charges": "0/-1", "above_valence_band_eV": 2.58, "below_conduction_band_eV": 2.31}, {"charges": "-1/-2", "above_valence_band_eV": 3.59, "below_conduction_band_eV": 1.3}, {"charges": "-2/-3", "above_valence_band_eV": 4.0, "below_conduction_band_eV": 0.89}], "formation_energy_with_fermi_level_at_valence_band_top_eV": {"+2": 5.65, "+1": 6.69, "0": 8.98, "-1": 11.56, "-2": 15.15, "-3": 19.15, "-4": 24.26}, "formation_energy_with_fermi_level_in_mid_gap_eV": 8.98, "growth_for_these_energies": {"favours_the_defect": "most", "chemical_potentials_from_elements_at_0_K_eV": {"N": -1.03, "Ga": -0.28}, "in_equilibrium_with": ["N₂ gas at 1000 K and 1 bar", "solid AlN from the Materials Project"]}, "opposite_growth": {"chemical_potentials_from_elements_at_0_K_eV": {"N": -1.31, "Ga": 0.0}, "in_equilibrium_with": ["elemental Ga", "solid AlN from the Materials Project"], "adds_to_formation_energy_eV": 0.55}, "unpaired_electrons": {"+2": 0, "+1": 1, "0": 0, "-1": 1, "-2": 0, "-3": 1}, "capture_of_a_carrier": {"charge_before": -1, "captures": "hole", "zero_phonon_line_eV": 2.58, "relaxation_energy_eV": 0.82, "mean_phonon_energy_meV": 72, "huang_rhys_factor": null, "classical_barrier_to_nonradiative_capture_eV": 0.95, "emission_peak_if_radiative_eV": 1.76, "emission_width_at_300_K_eV": 0.61}}, "structure": {"cell": {"a": 11.437, "b": 3.125, "c": 5.41, "beta": 118.23}, "sites": [["Ga", "2a", 0, 0, 0], ["Al", "2a", 0.2479, 0, 0.5825], ["Al", "2a", 0.4992, 0, 0.4999], ["Al", "2a", 0.7503, 0, 0.0836], ["N", "2a", 0.1937, 0, 0.1936], ["N", "2a", 0.4357, 0, 0.7633], ["N", "2a", 0.6886, 0, 0.6899], ["N", "2a", 0.9389, 0, 0.2791]], "relaxed_in": "r²SCAN", "starting_structure": "an ordered model of a disordered alloy, made by putting other elements into a structure from the Materials Project or the Crystallography Open Database and relaxing it with the learned potential PET-OMat"}, "ground_state": {"method": "r²SCAN", "program": "our DFT code", "energy_above_hull_meV_per_atom": 5, "magnetic_order": "none"}, "notes_on_the_results": {"notes": ["Aligned by the mean electrostatic potential, HSE06's valence-band top lies 0.64 eV below r²SCAN's, and its conduction-band bottom 0.14 eV above r²SCAN's, whose gap is 4.12 eV with the supercell's settings. Unless it is said below, a deep level stays put while those edges move, so its depth changes by that edge's shift.", "At a charge of +2, it has 4 N at 1.53 to 1.58 Å, where Ga had 4 N at 1.94 Å. At a charge of +1, with one unpaired electron and 76% of the atoms' spin on two N, it has 3 N at 1.47 to 1.50 Å, where Ga had 4 N at 1.94 Å, and lies 0.4 Å off the site. At a charge of 0, it has 3 N at 1.54 to 1.58 Å, where Ga had 4 N at 1.94 Å. At a charge of −1, with one unpaired electron and 74% of the atoms' spin on one N, it has 2 N at 1.48 Å, where Ga had 4 N at 1.94 Å, and lies 0.6 Å off the site. At a charge of −2, it has 1 N at 1.29 Å, where Ga had 4 N at 1.94 Å, and lies 1.7 Å off the site.", "At a charge of −4 it or the atoms near it can rearrange, but the best such structure that was found misses being stable by 0.21 eV where it comes nearest: it has 1 N at 1.55 Å, where Ga had 4 N at 1.94 Å, and lies 1.4 Å off the site.", "These energies put the crystal 5 meV per atom above its competing phases of other formulas, which is within the functional's error, so it is taken as level with them, which narrows the chemical potentials' range or fixes them.", "At a charge of −1 the defect can capture a hole from the valence-band top, which frees 2.58 eV. The atoms then move, by 3.6 amu^½ Å in mass-weighted distance, and give 0.82 eV to phonons, so the emission peaks at 1.76 eV. Of that relaxation, 0.23 eV is the correction for the cell's size, mostly for the ions' polarisation beyond it. The motion and its forces are only those within the cell. By the forces that set off that motion, the phonons' mean energy is 72 meV, and so the Huang–Rhys factor is 11. That makes the band 0.57 eV wide at half its height in the cold, and 0.61 eV at 300 K. The two states' parabolas cross 0.95 eV up, which is the classical barrier to capture without light. Any error in HSE06's gap passes into these energies. Stiff modes rule the phonons' mean energy, and far softer ones the atoms' motion, so that Huang–Rhys factor can't be trusted. In our tests in GaN, this method's emission peaks were 0.15 to 0.9 eV too low.", "The size correction reaches 4.4 eV, so the energy at a charge of −3 and −4 is less sure. Its structure at a charge of −3 isn't described here, and may differ by bonds that are broken or made. Only the nearest neighbours are listed, so longer bonds may be left out. HSE06 often makes so wide a gap too narrow, by a few tenths of an eV or, in the widest, by over 2 eV, so levels may lie further from one edge or both than is given, and one just inside the true gap may be missed. The edges' error also passes into the formation energies of charged states, and of those with a shallow or localised carrier.", "Another form of this crystal is 3 meV per atom lower, so this one may be unstable to a distortion that this supercell can't hold."]}, "run_times": {"this_property": ["Our DFT code, r²SCAN single point (8 atoms, 120 k-points): 4 s on 4 vCPUs (Intel Xeon 6975P-C).", "Our DFT code, HSE06 single point (8 atoms, 72 k-points): 10 s on 16 vCPUs (AMD EPYC).", "Our DFT code, r²SCAN single point with band energies (8 atoms, 243 k-points, bands at 4 k-points): 7 s on 4 vCPUs (AMD EPYC 9R45).", "Our DFT code, r²SCAN DFPT Γ-point phonons, permittivity and Born charges with their ground state (8 atoms, 120 k-points, further k-points of its own for the field's response): 43 s on 4 vCPUs (Intel Xeon Platinum 8488C).", "pydefect, finite-size charge corrections, 26 runs: 2 to 4 s each on 4 vCPUs, summing to 57 s.", "Its runs, timed or not, include those on the perfect crystal, and any on an element, but not those behind its hull of competing phases."]}}